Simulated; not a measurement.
{"material": "amorphous Ti₅₆Co₄₄", "nominal_atomic_percent": {"Co": 44.0, "Ti": 56.0}, "how_its_cells_were_made": "The learned potential PET-OMat-S 1.0 cooled 6 melts of about 100 atoms (starting temperature 1600 to 1700 K) at 12 to 13 K/ps, with its pressure corrected to DFT's, to 45% of their starting temperature, and then to 300 K in a few ps. VASP, in r²SCAN at one k-point, with collinear spin from a ferromagnetic start, then relaxed each glass's atoms and volume at 0 K. So fast a quench leaves more disorder than a real glass has, and the composition may really crystallise or unmix.", "cell": "Number 1 of 6. One cell's values scatter about the glass's.", "atoms_in_the_cell": {"Co": 44, "Ti": 56}, "structure": {"method": "A learned potential's quench, relaxed in r²SCAN by VASP.", "cubic_cell_side_angstrom": 11.12, "positions_angstrom": {"Co": [[7.66, 9.96, 0.4], [1.85, 6.95, 2.05], [1.79, 3.24, 5.09], [4.17, 0.83, 7.91], [9.88, 7.09, 4.33], [9.8, 4.61, 2.81], [2.01, 8.45, 8.89], [9.06, 8.17, 6.65], [0.28, 2.74, 10.32], [6.0, 9.34, 6.04], [5.52, 8.06, 3.7], [8.61, 3.7, 7.32], [1.23, 10.06, 5.51], [0.71, 6.2, 8.45], [9.7, 2.6, 1.14], [5.55, 6.92, 10.07], [3.98, 4.74, 5.32], [7.85, 6.5, 2.6], [9.02, 1.16, 7.74], [5.17, 5.27, 7.84], [7.45, 6.03, 6.7], [10.01, 8.82, 0.24], [2.84, 10.97, 1.4], [10.3, 0.42, 2.64], [5.91, 9.21, 10.0], [1.09, 10.19, 10.52], [6.34, 5.54, 0.8], [9.04, 6.9, 8.65], [6.64, 11.09, 7.96], [4.11, 0.35, 3.5], [2.78, 8.07, 6.58], [6.63, 2.91, 0.03], [4.32, 2.3, 9.84], [10.47, 10.18, 7.2], [3.36, 6.92, 4.23], [10.21, 6.3, 10.66], [8.95, 2.31, 3.5], [2.6, 2.28, 2.49], [8.39, 0.03, 4.05], [4.64, 4.05, 1.73], [5.26, 10.41, 1.09], [6.46, 1.63, 3.83], [10.2, 3.48, 5.25], [2.07, 1.94, 8.66]], "Ti": [[8.46, 10.14, 9.11], [2.69, 4.77, 3.08], [11.05, 0.77, 8.9], [1.85, 10.36, 7.71], [8.17, 10.38, 6.25], [0.33, 7.93, 6.54], [10.7, 0.98, 5.71], [0.68, 9.49, 1.65], [6.43, 2.42, 8.24], [1.37, 8.0, 4.07], [1.99, 4.5, 9.39], [10.75, 8.67, 9.11], [6.89, 7.91, 8.03], [0.42, 4.51, 0.99], [5.47, 0.74, 5.94], [5.99, 8.0, 1.34], [3.21, 0.29, 10.16], [4.89, 1.59, 1.47], [6.13, 4.12, 5.95], [8.08, 7.51, 10.76], [0.26, 2.66, 3.22], [10.22, 9.58, 4.44], [3.57, 8.82, 10.91], [9.81, 0.03, 0.27], [7.49, 5.07, 9.05], [2.2, 5.72, 6.57], [2.85, 3.25, 0.38], [0.57, 3.29, 7.18], [8.61, 9.14, 2.26], [10.38, 6.91, 1.94], [8.65, 4.8, 0.67], [4.58, 9.61, 8.04], [3.72, 9.68, 5.15], [3.53, 8.86, 2.5], [4.36, 2.76, 4.11], [7.59, 7.86, 4.82], [1.66, 0.2, 3.55], [6.17, 10.31, 3.49], [6.12, 0.51, 10.29], [3.63, 6.81, 8.77], [7.04, 3.54, 2.6], [0.37, 5.36, 4.4], [9.95, 5.66, 6.83], [5.47, 5.75, 3.35], [8.04, 2.08, 5.72], [3.76, 6.18, 0.81], [8.38, 5.1, 4.64], [4.98, 6.99, 6.04], [7.69, 0.97, 1.69], [3.74, 3.32, 7.4], [8.61, 2.23, 10.01], [5.0, 4.45, 10.1], [10.24, 4.39, 9.38], [2.53, 1.26, 6.03], [1.22, 7.2, 10.91], [0.97, 1.22, 0.89]]}}, "density": {"method": "The volume that VASP's r²SCAN gave after the learned potential's quench.", "known_error": "Against 31 measured amorphous metals it was 3% high on average, and its root-mean-square error in a change was 9%.", "g_per_cm3": 6.37}}